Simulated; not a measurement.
{"formula": "CrVAsO6", "space_group": "P4_2nm", "property": "dielectric response", "method": {"name": "r²SCAN+U (U = 1 eV on Cr and 1 eV on V) finite displacements for the vibrations and the Born charges, by forces and Berry phases, and HSE06 perturbation theory for the electronic permittivity, at 0 K, in its magnetic order", "program": "dft", "known_error": "In our tests of this method on magnetic insulators in which HSE06 gave a value, most of them with a U, the electronic permittivity was typically 5% from the measured one (12 crystals, whose mean errors reached 10%), and the static one typically 7% (15, many measured at room temperature, whose mean errors reached 21%)."}, "notes": ["Perturbation theory here doesn't take r²SCAN with spin, so the electronic permittivity is HSE06's, on the same structure.", "The indices and the reflectance, at normal incidence, hold well below the gap and above the vibrations, and the polarisability is by Clausius and Mossotti's relation. A single permittivity is a mean over directions, and the single index and the reflectance follow from the mean electronic permittivity. The principal indices are listed lowest first, and the birefringence is their spread.", "Tensors have x along a and y in the plane of a and b, and a Born tensor is that of the atom at its site's listed position, with a row for each direction of the field. An element's sites are numbered in the structure's order.", "The listed frequencies are harmonic, at Γ and transverse, with each degenerate set given once. Stability away from Γ wasn't calculated.", "The static permittivity is for a cell that keeps its shape, so it leaves out any part from a piezoelectric strain.", "The remaining notes are on the crystal's structure and ground state.", "In our tests on oxides, the gap in r²SCAN with a U missed measured ones by 0.5 eV on average, and was about as often too wide as too narrow.", "r²SCAN+U can choose the wrong magnetic order, or give one to a crystal that really has none."], "caution": "Some of these results are doubtful; see the notes after them.", "structure": {"cell": {"a": 4.441, "c": 8.74}, "sites": [["Cr", "2a", 0, 0, 0], ["V", "2a", 0, 0, 0.3309], ["As", "2a", 0, 0, 0.6642], ["O", "4c", 0.1883, 0.1883, 0.503], ["O", "4c", 0.1944, 0.1944, 0.8217], ["O", "4c", 0.2077, 0.2077, 0.1662]], "relaxed_in": "r²SCAN+U (U = 1 eV on Cr and 1 eV on V)", "starting_structure": "a calculated one from the Alexandria database"}, "values": {"static_permittivity": 20.6, "electronic_permittivity": 5.6, "ionic_permittivity": 15.0, "refractive_index": 2.37, "principal_refractive_indices": [2.314, 2.314, 2.467], "birefringence": 0.153, "reflectance_below_the_gap": 0.165, "electronic_polarisability_Å3_per_formula_unit": 12.4, "static_permittivity_tensor": [[22.8, 0, 0], [0, 22.8, 0], [0, 0, 16.2]], "electronic_permittivity_tensor": [[5.35, 0, 0], [0, 5.35, 0], [0, 0, 6.09]], "born_charges_e": [{"site": "Cr", "mean": 3.25, "tensor": [[3.0, -0.5, 0], [-0.5, 3.0, 0], [0, 0, 3.73]]}, {"site": "V", "mean": 5.68, "tensor": [[5.59, -1.41, 0], [-1.41, 5.59, 0], [0, 0, 5.88]]}, {"site": "As", "mean": 5.54, "tensor": [[5.44, -0.81, 0], [-0.81, 5.44, 0], [0, 0, 5.75]]}, {"site": "O1", "mean": -2.25, "tensor": [[-2.07, -0.75, -0.45], [-0.75, -2.07, -0.45], [-0.18, -0.18, -2.63]]}, {"site": "O2", "mean": -2.56, "tensor": [[-2.74, -1.48, -0.24], [-1.48, -2.74, -0.24], [-0.05, -0.05, -2.2]]}, {"site": "O3", "mean": -2.42, "tensor": [[-2.21, -1.01, 0.23], [-1.01, -2.21, 0.23], [0.41, 0.41, -2.85]]}], "infrared_active_frequencies_cm-1": [148, 207, 277, 319, 332, 347, 361, 375, 399, 402, 478, 505, 518, 552, 559, 564, 611, 620, 636, 654, 764, 782], "permittivity_that_each_adds": [1.39, 0.0, 5.94, 0.01, 0.33, 0.61, 1.14, 0.35, 0.47, 0.01, 2.96, 0.03, 0.24, 0.03, 0.33, 0.0, 0.42, 0.02, 0.03, 0.7, 0.0, 0.0], "other_optical_frequencies_cm-1": [156, 225, 237, 311, 325, 344, 388, 447, 470, 559, 594, 687, 703, 759, 810], "highest_polar_longitudinal_frequency_cm-1": 825}, "ground_state": {"method": "r²SCAN+U", "program": "dft", "energy_above_hull_meV_per_atom": 0, "magnetic_order": "antiferromagnetic"}, "notes_on_the_results": {"notes": ["Of the 15.0 that the ions add to the mean permittivity, 5.94 comes from the vibration at 277 cm⁻¹ (kinetic energy 44% O, 34% V, 11% As and 11% Cr), 2.96 from that at 478 cm⁻¹ (64% O and 22% Cr) and 1.39 from that at 148 cm⁻¹ (53% As and 35% V). The polar vibrations' mean frequency, weighted by what each adds and taken over inverse squares, is 288 cm⁻¹.", "The lowest optical vibration's kinetic energy is 53% As and 35% V, and the highest one's 100% O.", "Where the gap without exact exchange is narrow or closed, as it is here, HSE06's electronic permittivity can be far off.", "For comparison, the crystal was relaxed again and calculated wholly in PBEsol, with a U of 2.8 eV on Cr and 2.4 eV on V. Its volume there is 0.1% larger. Its gap on the k-mesh is then 1.13 eV. That gives a mean electronic permittivity of 7.35 and a static one of 21.6, with the lowest vibration at 146 cm⁻¹. That relaxation, and any run in PBEsol with phonons or Berry phases, count in this record's times, but not in its values."]}, "run_times": {"this_property": ["r²SCAN+U finite-difference Γ-point phonons with their ground state (18 atoms, 128 k-points, spin-polarised): 6.9 min on 16 vCPUs (AMD EPYC).", "r²SCAN+U single point with Berry-phase polarisation, 22 runs (18 atoms, 405 k-points, spin-polarised): 24 to 72 s each on 16 vCPUs (AMD EPYC), summing to 17 min.", "HSE06 single point (18 atoms, 75 k-points, spin-polarised): 3.1 min on 16 vCPUs (AMD EPYC).", "HSE06 DFPT permittivity and Born charges with their ground state (18 atoms, 75 k-points, further k-points of its own for the field's response, spin-polarised): 5.4 min on 32 vCPUs (AMD EPYC).", "PBEsol+U single point, 5 runs (18 atoms, spin-polarised): from 9 s (36 k-points, light settings) to 40 s (216 k-points) on 4 vCPUs (AMD EPYC), summing to 88 s.", "PBEsol+U search for the lowest filling of the orbitals, 2 runs (18 atoms, 18 k-points, spin-polarised, light settings): 13 to 25 s each on 4 vCPUs (AMD EPYC).", "PBEsol+U relaxation (18 atoms, 75 k-points, spin-polarised, 5 steps): 12 s on 16 vCPUs (AMD EPYC).", "PBEsol+U single point with band energies (18 atoms, 216 k-points, bands at 86 k-points, spin-polarised): 26 s on 16 vCPUs (AMD EPYC).", "PBEsol+U single point with band energies (18 atoms, 216 k-points, bands at 12 k-points, spin-polarised): 35 s on 4 vCPUs (AMD EPYC).", "PBEsol+U DFPT Γ-point phonons, permittivity and Born charges with their ground state (18 atoms, 128 k-points, further k-points of its own for the field's response, spin-polarised): 2.6 min on 16 vCPUs (AMD EPYC).", "Together these used 11 vCPU-hours."]}}